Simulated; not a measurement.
{"formula": "CaYbAsCl", "space_group": "R3m", "property": "band gap", "method": {"name": "HSE06, without phonons or spin–orbit coupling, but for the values that name the coupling", "program": "dft", "known_error": "In our tests on two compounds of divalent ytterbium, HSE06's gap without spin–orbit coupling was 0.3 and 0.85 eV narrower than the measured one."}, "notes": ["The change that spin–orbit coupling makes to the gap is from HSE06 made self-consistent with it.", "HSE06 puts ytterbium's filled 4f levels too high, so a gap that starts from them is too narrow, and far too narrow with the coupling.", "Coordinates of k are in the reciprocal axes of the conventional cell.", "The remaining notes are on the crystal's structure and ground state.", "r²SCAN binds trivalent Yb too weakly, by about 0.6 eV for each Yb atom beyond its usual error, and divalent YbCl₂ by 0.4, in our tests against measurement."], "caution": "The crystal's structure or ground state is in some doubt; see the notes after the results.", "structure": {"cell": {"a": 4.193, "c": 19.752}, "sites": [["Ca", "3a", 0, 0, 0], ["Yb", "3a", 0, 0, 0.4849], ["As", "3a", 0, 0, 0.744], ["Cl", "3a", 0, 0, 0.2413]], "relaxed_in": "r²SCAN+rVV10", "starting_structure": "a calculated one from the Open Quantum Materials Database"}, "values": {"band_gap_eV": 1.26, "gap_type": "indirect", "valence_top_at": "Γ", "conduction_bottom_at": "zone-boundary point k = (0, 0.5, 1)", "least_direct_gap_eV": 1.5, "least_direct_gap_at": "zone-boundary point k = (0, 0.5, 1)", "band_gap_with_spin_orbit_eV": 0.86, "least_direct_gap_with_spin_orbit_eV": 0.97}, "ground_state": {"method": "r²SCAN+rVV10", "program": "dft", "energy_above_hull_meV_per_atom": 57, "band_gap_eV": 0.0, "band_gap_with_spin_orbit_eV": 0.0, "magnetic_order": "none"}, "notes_on_the_results": {"notes": ["The structure was relaxed as a metal's, since r²SCAN+rVV10 leaves it no gap.", "The remaining notes are on the crystal's structure and ground state.", "r²SCAN puts ytterbium's filled 4f states too high, which often closes a gap. In that functional the crystal's electrons nearly fill whole bands, so the real one may well be a semiconductor.", "Spin–orbit coupling takes the ground state's density of states at the Fermi level from 0.38 to 0.98 per eV per atom. So large a change may come from a sharp peak, and is then unreliable."]}, "run_times": {"this_property": ["HSE06 single point with band energies (4 atoms, 196 k-points, bands at 2 k-points): 24 s on 16 vCPUs (AMD EPYC).", "r²SCAN+SOC single point with band energies (4 atoms, 256 k-points, with a search for the band edges over many further k-points): 5 s on 16 vCPUs (AMD EPYC).", "HSE06+SOC single point with band energies, 2 runs (4 atoms, 196 k-points): 3.4 min (bands at 2 k-points) and 3.5 min (bands at 5 k-points) on 16 vCPUs.", "r²SCAN single point, 2 runs (4 atoms): 16 s (108 k-points) and 31 s (2,048 k-points) on 4 vCPUs (Intel Xeon).", "r²SCAN single point with band energies (4 atoms, 500 k-points, bands at 213 k-points): 20 s on 4 vCPUs (Intel Xeon).", "Together these used 2.0 vCPU-hours."]}}